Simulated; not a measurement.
{"formula": "K2TlCeCl6", "space_group": "P2_1/c", "property": "band gap", "method": {"name": "HSE06, without phonons or spin–orbit coupling", "program": "dft", "known_error": "We have no test on such magnets, and in our tests on 44 magnetic insulators of 3d metals HSE06 missed the measured gap by 0.7 eV on average."}, "notes": ["Spin–orbit coupling, which is left out, may narrow this gap.", "In our tests on 202 insulators with thallium, it took 0.15 eV off the gap in the median, and up to 1.0.", "Coordinates of k are in the reciprocal axes of the conventional cell.", "The remaining notes are on the crystal's structure and ground state.", "r²SCAN+U can choose the wrong magnetic order, or give one to a crystal that really has none."], "caution": "The crystal's structure or ground state is in some doubt; see the notes after the results.", "values": {"band_gap_eV": 4.79, "gap_type": "direct", "valence_top_at": "zone-boundary point k = (0.5, 0.5, −0.5)", "conduction_bottom_at": "zone-boundary point k = (0.5, 0.5, −0.5)", "least_direct_gap_eV": 4.79, "band_gap_with_spin_orbit_eV": null, "sizes_of_the_largest_moments_within_atomic_spheres_μB": {"Ce": 0.98}}, "structure": {"cell": {"a": 7.524, "b": 8.154, "c": 12.746, "beta": 122.44}, "sites": [["K", "4e", 0.2043, 0.0799, 0.7368], ["Tl", "2a", 0, 0, 0], ["Ce", "2d", 0.5, 0, 0.5], ["Cl", "4e", 0.1443, 0.1723, 0.444], ["Cl", "4e", 0.2487, 0.7207, 0.4114], ["Cl", "4e", 0.4144, 0.0748, 0.2655]], "relaxed_in": "r²SCAN+U (U = 1 eV on Ce)", "starting_structure": "a calculated one from the Alexandria database"}, "ground_state": {"method": "r²SCAN+U", "program": "dft", "energy_above_hull_meV_per_atom": 34, "band_gap_eV": 2.15, "band_gap_with_spin_orbit_eV": 2.06, "magnetic_order": "ferromagnetic", "kind_of_order_is_decided_in_this_method": false}, "notes_on_the_results": {"notes": ["Both edges belong to the majority spin.", "The valence bands are as high at Γ, to within 0.01 eV.", "HSE06 with spin–orbit coupling isn't set up here for magnets. The change that the coupling makes in r²SCAN+U would leave a gap of 4.70 eV, but what it does to this partly filled shell there needn't hold in HSE06.", "The remaining notes are on the crystal's structure and ground state.", "The magnetic order is undecided, since the lowest states are too close to rank with confidence. The spins lie 7.5 Å or more apart and hardly couple, so they would be paramagnetic at all but the lowest temperatures."]}, "run_times": {"this_property": ["HSE06 single point with band energies (20 atoms, 12 k-points, bands at 6 k-points, spin-polarised): 8.5 min on 32 vCPUs (Intel Xeon)."]}}